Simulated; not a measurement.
{"formula": "BaCaTaN3", "space_group": "Cmcm", "property": "Seebeck coefficient against doping and temperature", "of": {"carriers": "electrons"}, "method": {"name": "Boltzmann equation at a constant relaxation time, on HSE06's bands with spin–orbit coupling, as our own script fitted them to its levels and r²SCAN's", "program": "The DFT code and BoltzTraP2 26.3.1", "known_error": "In our only tests with gaps over 1 eV in r²SCAN, on three oxides and TiCoSb, whose gaps reach 2.2 eV, it fell short of all 14 measured coefficients, typically by a third."}, "notes": ["BoltzTraP2 interpolated the bands from 438 k-points that symmetry leaves distinct, and misses further points near the edges by about 1 meV.", "Each mass is that of one parabolic band with as many electrons and the same conductivity or Seebeck coefficient.", "The values without an axis are for grains of all orientations side by side.", "While one sign of carrier conducts, the coefficient depends on how the relaxation time changes with energy, and not on its length. The second set of values has scattering in proportion to the density of states, which in doped crystals missed measurements by more, nearly always falling short, and sometimes had the wrong sign.", "Doping only moves the Fermi level in the static crystal's bands, which is crude at 10²¹ per cm³. Phonon drag and polarons are left out, and whether the crystal can be so doped or so heated isn't calculated.", "The remaining notes are on the crystal's structure and ground state.", "The gap in r²SCAN is typically 20 to 30% too narrow, by our tests."], "caution": "Some of these results are doubtful; see the notes after them.", "values": {"net_doping_per_cm3": [1e+18, 1e+19, 1e+20, 1e+21], "seebeck_coefficient_microvolt_per_K": {"300 K": [-443, -257, -111, -38], "600 K": [-560, -364, -183, -77], "900 K": [-630, -433, -245, -115]}, "seebeck_coefficient_with_scattering_by_density_of_states_microvolt_per_K": {"300 K": [-355, -171, -64, 0], "600 K": [-470, -276, -110, -2], "900 K": [-535, -338, -154, -19]}, "seebeck_coefficient_by_axis_microvolt_per_K": {"a": {"300 K": [-447, -261, -113, -35], "600 K": [-562, -366, -184, -75], "900 K": [-631, -433, -245, -116]}, "b": {"300 K": [-428, -240, -98, -44], "600 K": [-537, -342, -162, -86], "900 K": [-610, -413, -228, -124]}, "c": {"300 K": [-450, -264, -116, -38], "600 K": [-570, -374, -192, -75], "900 K": [-638, -441, -252, -112]}}, "conductivity_over_relaxation_time_1e18_per_ohm_m_s": {"300 K": [0.055, 0.54, 5.5, 33], "600 K": [0.052, 0.52, 5.0, 33], "900 K": [0.045, 0.45, 4.3, 31]}, "conductivity_over_relaxation_time_by_axis_1e18_per_ohm_m_s": {"a": {"300 K": [0.05, 0.5, 5.3, 31], "600 K": [0.049, 0.49, 4.8, 31], "900 K": [0.043, 0.43, 4.1, 30]}, "b": {"300 K": [0.044, 0.42, 3.7, 15], "600 K": [0.035, 0.35, 3.1, 16], "900 K": [0.028, 0.28, 2.5, 16]}, "c": {"300 K": [0.07, 0.71, 7.5, 54], "600 K": [0.071, 0.71, 7.1, 52], "900 K": [0.065, 0.65, 6.3, 48]}}, "fermi_level_above_the_conduction_band_bottom_eV": {"300 K": [-0.06, 0.01, 0.11, 0.34], "600 K": [-0.19, -0.07, 0.08, 0.32], "900 K": [-0.35, -0.17, 0.02, 0.3]}, "conductivity_mass_in_electron_masses": {"300 K": [0.52, 0.52, 0.51, 0.84], "600 K": [0.54, 0.54, 0.56, 0.85], "900 K": [0.62, 0.62, 0.65, 0.9]}, "seebeck_mass_in_electron_masses": {"300 K": [0.67, 0.72, 0.88, 1.3], "600 K": [0.84, 0.85, 0.89, 1.3], "900 K": [0.96, 0.97, 1.0, 1.4]}, "highest_power_factor_over_relaxation_time_1e10_W_per_m_K2_s": {"300 K": 6.8, "600 K": 19, "900 K": 42}, "doping_at_that_power_factor_per_cm3": {"300 K": 9e+19, "600 K": 1e+21, "900 K": 1e+21}, "seebeck_coefficient_at_that_power_factor_microvolt_per_K": {"300 K": -116, "600 K": -77, "900 K": -115}, "with_a_coefficient_of_at_least_100_microvolt_per_K": {"highest_power_factor_over_relaxation_time_1e10_W_per_m_K2_s": {"600 K": 18}, "doping_at_that_power_factor_per_cm3": {"600 K": 2e+20}, "seebeck_coefficient_at_that_power_factor_microvolt_per_K": {"600 K": -139}}, "gap_of_these_bands_eV": 2.95}, "structure": {"cell": {"a": 6.022, "b": 11.388, "c": 5.809}, "sites": [["Ba", "4c", 0, 0.2468, 0.25], ["Ca", "4c", 0, 0.9299, 0.25], ["Ta", "4c", 0, 0.5544, 0.25], ["N", "4c", 0, 0.7222, 0.25], ["N", "8e", 0.2766, 0, 0]], "relaxed_in": "r²SCAN", "starting_structure": "a calculated one from the Alexandria database"}, "ground_state": {"method": "r²SCAN", "program": "dft", "energy_above_hull_meV_per_atom": 8, "magnetic_order": "none"}, "notes_on_the_results": {"notes": ["The bands are r²SCAN's, corrected by a fit to HSE06's own levels at 52 k-points. Near the edges the fit misses a point that is left out of it by about 8 meV, on average.", "The bands have a gap of 2.95 eV, against a gap of 2.34 eV in r²SCAN with spin–orbit coupling.", "Within 0.3 eV of their bottom, the conduction bands have minima at the zone-boundary point k = (0, 1, 0) (one valley) and at Γ (one valley, 0.06 eV higher). Here k is in the reciprocal axes of the conventional cell. Valleys with a barrier of under 15 meV between them count as one.", "The highest power factor is sought among the dopings of 10¹⁷ to 10²¹ per cm³ that give the coefficient the carriers' own sign, and leave the Fermi level within 0.5 eV of the gap. At 600 and 900 K it is still rising at one of those limits. At 600 K its coefficient is under 100 μV/K in size, so the carriers' own conduction of heat would leave a poor thermoelectric."]}, "run_times": {"this_property": ["r²SCAN+SOC single point with band energies, 8 runs (12 atoms, 48 k-points): from 6 s (bands at 4 k-points) to 25 s (bands at 86 k-points) on 16 vCPUs, summing to 1.9 min.", "Gaussian-process model of a hybrid's correction to the bands, 4 runs: 1 to 2 s each on 4 vCPUs (AMD EPYC), summing to 7 s.", "HSE06+SOC single point with band energies, 3 runs (12 atoms, 3×3×3 k-mesh, light settings): from 54 s (bands at 18 k-points) to 1.8 min (bands at 13 k-points) on 16 vCPUs, summing to 3.8 min.", "BoltzTraP2, band interpolation and Boltzmann transport (12 atoms, 11 bands, 438 irreducible k-points): 7 s on 4 vCPUs (AMD EPYC).", "BoltzTraP2, band interpolation and search for valleys (12 atoms, 11 bands, 438 irreducible k-points): 4 s on 4 vCPUs (AMD EPYC).", "Together these used 93 vCPU-minutes."]}}